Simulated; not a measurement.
{"conductor": "CuAl2 (θ phase)", "boundary": "(101)[010] symmetric tilt boundary", "disorientation_deg": 77, "guest": "N as an interstitial", "series": ["The resistance that guests add to the (101)[010] symmetric tilt boundary of CuAl2 (θ phase)", "The resistance that N adds to conductors' grain boundaries"], "method": "Landauer transmission at zero bias between two semi-infinite perfect crystals, from plane-wave PAW DFT in our DFT code, in r²SCAN, PBEsol and LAK (the meta-GGA of Lebeda, Aschebrock and Kümmel), all on one structure. The junction's potential comes from a slab of 82 atoms, with about 15 Å or more of each crystal, k-points that span 38 Å or more, a Gaussian smearing of 0.1 eV and no search for lower electronic states. Each crystal's potential comes from a bulk run of its own. The plane waves fade out smoothly around 510 eV in r²SCAN, 480 eV in PBEsol and 570 eV in LAK. The conductance per area, G, is averaged over the electrons' energies at 300 K, with the atoms at rest, and is summed over 1,862 inequivalent k-points in r²SCAN, which the program refined. With G₁ and G₂ the perfect crystals' ballistic conductances, the specific resistance is 1/G − (1/G₁ + 1/G₂)/2, a formula that takes the arriving electrons' directions to be randomised. 1 fΩ m² is 10⁻¹⁵ Ω m². Those sizes and methods are of the cell with 4.34 guests per nm². The clean boundary has the same cutoffs, in its own repeat.", "structure_found_by": "The clean boundary is flat, ordered and at 0 K. 2,770 trials on interatomic potentials, ranked by the learned potential PET-MAD, proposed its forms, at the crystal's own composition. r²SCAN relaxed the best in a periodic bicrystal, whose boundaries are about 13 Å apart, and this is the lowest that ended soundly, or the simplest that ties with it. It was then set between two perfect crystals at r²SCAN's lattice, which were held at the offset of that bicrystal's grains, and r²SCAN relaxed the 21 Å between them again, in a slab with about 7 Å or more of each. At 1.08 guests per nm², a learned potential proposed the guest's sites, r²SCAN relaxed 8 of them, and the lowest sound one was taken. Each denser cell starts from that site in a smaller repeat, with no new search, so it needn't be the lowest form at its coverage, and whether it would form wasn't calculated. Every cell was relaxed as a bicrystal with guests at one of its two boundaries, whose grains could part and slide, and then between perfect crystals as the clean one was. The guests are an ordered array, and not a random one. The dilute guest had no moment over 0.1 μB, so no cell has spin.", "tests": "On 15 ordered grain boundaries in 11 conductors, 25 Å of each crystal in the slab changed the resistance by at most 0.5%. Relaxing a region about 10 Å thicker around each of those boundaries changed its resistance by at most 2%. As a second code, SIESTA with TBtrans repeated 200 of our smaller ordered boundaries in PBEsol, on the same structures and by the same formula. Of those, 95 had a guest, and 183 were drawn at random. It gave no result on 2 more. Our DFT code's whole resistance differed from SIESTA's by a median 1.3%, and by at most 20%. In seven null tests, in which the guest was the host's own atom in a shaken supercell, the resistance came within 1.5% of the clean boundary's, and our margin for a real change is twice that. Without the refined run, what the guests add in the main method moved by a median 0.2% of the clean boundary's resistance, and by at most 3%, in 51 cells of 19 cases. A null test at copper's coherent twin was then 3.6% off, so without that run the margin is 7% at a boundary that reflects under a tenth.", "lab_check": "We found no usable measurement of what a known amount of an impurity adds to a boundary's resistance. On elemental metals' clean boundaries this method missed its lab check, as in earlier studies, since real polycrystals resisted up to several times as much.", "the_dilute_site": {"about": "In r²SCAN, PBEsol and RPBE, on r²SCAN's structures, scaled to each method's lattice, at a fixed length and at 0 K. A negative energy favours the boundary over the guest's lowest such site in the bulk. In 20 tests, twice the area moved such an energy by about 0.04 eV on average (3 to 6% of the mean size), and by 0.2 eV at most. The lab check above isn't of these energies.", "sort": "an added atom", "distance_from_the_boundary's_plane_A": 0.01, "segregation_energy_eV": {"r²SCAN": -0.52, "PBEsol": -0.53, "RPBE": -0.47}}, "by_coverage": [{"guests_per_nm2": 1.08, "guests'_spacing_along_their_rows_and_between_those_A": [9.8, 9.5], "doubts": ["Some of these results are doubtful; see the notes after them."], "results": {"r²SCAN": {"specific_resistance_fOhm_m2": 0.723, "conductance_per_fOhm_m2": 0.5727, "perfect_crystal's_ballistic_conductance_per_fOhm_m2": 0.977, "percent_of_channels_reflected": 41.4, "program's_estimate_of_the_k_sum's_error_in_the_conductance_percent": 0.8}, "PBEsol": {"specific_resistance_fOhm_m2": 0.672, "conductance_per_fOhm_m2": 0.6022, "perfect_crystal's_ballistic_conductance_per_fOhm_m2": 1.01, "percent_of_channels_reflected": 40.5, "program's_estimate_of_the_k_sum's_error_in_the_conductance_percent": 0.7}, "LAK": {"specific_resistance_fOhm_m2": 0.741, "conductance_per_fOhm_m2": 0.5602, "perfect_crystal's_ballistic_conductance_per_fOhm_m2": 0.957, "percent_of_channels_reflected": 41.5, "program's_estimate_of_the_k_sum's_error_in_the_conductance_percent": 0.8}}, "clean_boundary's_specific_resistance_fOhm_m2": {"r²SCAN": 0.669, "PBEsol": 0.638, "LAK": 0.677}, "added_resistance_fOhm_m2": {"r²SCAN": 0.054, "PBEsol": 0.034, "LAK": 0.064}, "added_as_percent_of_the_clean": {"r²SCAN": 8, "PBEsol": 5, "LAK": 9}, "agreement": "All 3 methods with a value have it raise the resistance, by 5% to 9%.", "in_r²SCAN": {"guest's_neighbours_within_1.25_times_its_shortest_bonds_A": {"Al": [1.88, 1.97, 1.97, 2.01, 2.05]}, "widening_over_the_clean_boundary_A": 0.0, "grains'_slide_from_the_start_A": 0.0, "largest_change_in_a_distance_under_3.5_A_from_the_start_A": 0.03, "guest's_Bader_charge_e": "left out, as the program doubted its basins"}, "notes_on_the_results": {"doubts": ["In r²SCAN and PBEsol and LAK this cell or the clean one lacks the second, refined self-consistent run, so their difference is less sure."]}}, {"guests_per_nm2": 4.34, "guests'_spacing_along_their_rows_and_between_those_A": [4.9, 4.7], "doubts": ["Some of these results are doubtful; see the notes after them."], "results": {"r²SCAN": {"specific_resistance_fOhm_m2": 0.945, "conductance_per_fOhm_m2": 0.5079, "perfect_crystal's_ballistic_conductance_per_fOhm_m2": 0.976, "percent_of_channels_reflected": 48.0, "program's_estimate_of_the_k_sum's_error_in_the_conductance_percent": 0.7}, "PBEsol": {"specific_resistance_fOhm_m2": 0.859, "conductance_per_fOhm_m2": 0.5412, "perfect_crystal's_ballistic_conductance_per_fOhm_m2": 1.01, "percent_of_channels_reflected": 46.5, "program's_estimate_of_the_k_sum's_error_in_the_conductance_percent": 0.7}, "LAK": {"specific_resistance_fOhm_m2": 0.973, "conductance_per_fOhm_m2": 0.4955, "perfect_crystal's_ballistic_conductance_per_fOhm_m2": 0.956, "percent_of_channels_reflected": 48.2, "program's_estimate_of_the_k_sum's_error_in_the_conductance_percent": 0.7}}, "clean_boundary's_specific_resistance_fOhm_m2": {"r²SCAN": 0.669, "PBEsol": 0.638, "LAK": 0.677}, "added_resistance_fOhm_m2": {"r²SCAN": 0.276, "PBEsol": 0.221, "LAK": 0.296}, "added_as_percent_of_the_clean": {"r²SCAN": 41, "PBEsol": 35, "LAK": 44}, "agreement": "All 3 methods with a value have it raise the resistance, by 35% to 44%.", "in_r²SCAN": {"guest's_neighbours_within_1.25_times_its_shortest_bonds_A": {"Al": [1.83, 1.89, 1.89, 1.95]}, "widening_over_the_clean_boundary_A": 0.04, "grains'_slide_from_the_start_A": 0.01, "largest_change_in_a_distance_under_3.5_A_from_the_start_A": 0.35, "guest's_Bader_charge_e": "left out, as the program doubted its basins"}, "notes_on_the_results": {"doubts": ["In r²SCAN and PBEsol and LAK this cell or the clean one lacks the second, refined self-consistent run, so their difference is less sure."]}}], "the_boundary": {"about": "In r²SCAN, for the clean boundary in the periodic bicrystal. A bond joins unlike atoms within 3.2 Å. An atom is disturbed if its neighbours lie, as a root mean square, over a tenth of the shortest bond from their places in either grain. So small an energy is sensitive to the k-points. ", "lattice_constants_A": [6.001, 6.001, 4.8], "energy_J_m2": 0.232, "excess_volume_A3_per_A2": 0.16, "repeat's_area_A2": 23.1, "the_boundary's_plane_is": "a mirror", "disturbed_atoms_per_nm2": 13.0, "net_bonds_missing_per_nm2": 0.0, "shortest_distances_A": {"bicrystal": {"Al–Al": 2.66, "Al–Cu": 2.4, "Cu–Cu": 2.41}, "bulk": {"Al–Al": 2.7, "Al–Cu": 2.56, "Cu–Cu": 2.4}}}, "structure_at_4.34_guests_per_nm2": {"guest's_place_among_the_atoms_between_counted_from_0": 18, "repeat_in_the_plane_A": [[3.0007, 3.8423, 0.0], [-3.0007, 3.8423, 0.0]], "lower_crystal": {"fills_the_heights_below_A": 2.895, "vectors_A": [[3.0007, 3.8423, 0.0], [-3.0007, 3.8423, 0.0], [0.0, 2.9978, 3.7484]], "atoms_A": [["Cu", 3.007, 5.433, 3.832], ["Cu", 3.007, 6.932, 5.706], ["Al", 6.963, 3.937, 3.492], ["Al", 2.051, 4.585, 6.046], ["Al", 3.962, 3.086, 4.172], ["Al", 5.052, 5.436, 5.366]]}, "atoms_between_A": [["Al", 0.966, 3.936, 3.483], ["Cu", 0.012, 1.59, 3.827], ["Al", -2.033, 3.089, 4.182], ["Al", -0.935, 5.429, 5.365], ["Cu", 0.026, 3.081, 5.702], ["Al", 2.072, 4.577, 6.04], ["Al", -2.016, 3.08, 7.234], ["Cu", 0.032, 4.58, 7.565], ["Al", 0.992, 2.231, 7.91], ["Al", 2.054, 4.568, 9.127], ["Cu", 0.031, 6.063, 9.456], ["Al", -0.931, 3.718, 9.76], ["Al", 0.962, 2.206, 10.892], ["Cu", 0.029, 7.627, 11.322], ["Al", 0.999, 5.369, 11.706], ["Cu", 0.047, 1.521, 13.292], ["Al", -1.268, 3.663, 13.293], ["Al", 1.667, 3.248, 13.293], ["N", 0.284, 4.626, 13.293], ["Al", 1.0, 5.369, 14.88], ["Cu", 0.029, 7.627, 15.263], ["Al", 0.962, 2.206, 15.694], ["Al", -0.931, 3.718, 16.825], ["Cu", 0.031, 6.062, 17.129], ["Al", 2.054, 4.568, 17.458], ["Al", 0.993, 2.231, 18.675], ["Cu", 0.032, 4.58, 19.02], ["Al", -2.016, 3.08, 19.351], ["Al", 2.072, 4.576, 20.545], ["Cu", 0.026, 3.081, 20.883], ["Al", -0.935, 5.429, 21.221], ["Al", -2.034, 3.088, 22.403], ["Cu", 0.012, 1.59, 22.758], ["Al", 0.966, 3.935, 23.103]], "upper_crystal": {"fills_the_heights_above_A": 23.691, "vectors_A": [[-3.0007, -3.8423, 0.0], [3.0007, -3.8423, 0.0], [0.0, -2.9978, 3.7484]], "atoms_A": [["Cu", 6.007, 3.089, 20.879], ["Cu", 6.007, 1.59, 22.753], ["Al", 2.051, 4.584, 20.539], ["Al", 6.963, 3.936, 23.094], ["Al", 5.052, 5.435, 21.22], ["Al", 3.962, 3.085, 22.413]]}}, "run_times": ["r²SCAN relaxation between two leads, in our DFT code, 3 runs (57 to 229 atoms): 9 to 16 s each on one H200.", "r²SCAN relaxation of a bicrystal and its third vector, in our DFT code, 2 runs (168 to 169 atoms): 12 to 13 s each on one H200.", "r²SCAN transmission in our DFT code (325 atoms): 413 s on one H100.", "PBEsol transmission in our DFT code (325 atoms): 377 s on one H100.", "LAK transmission in our DFT code (325 atoms): 467 s on one H100.", "r²SCAN transmission in our DFT code, 2 runs (81 to 82 atoms): 681 to 2,018 s each on 32 vCPUs (AMD EPYC).", "PBEsol transmission in our DFT code, 2 runs (81 to 82 atoms): 402 to 1,560 s each on 32 vCPUs (AMD EPYC, Intel Xeon).", "LAK transmission in our DFT code, 2 runs (81 to 82 atoms): 733 to 1,171 s each on 32 vCPUs (AMD EPYC).", "r²SCAN relaxation of a bicrystal and its third vector, in our DFT code, 2 runs (42 to 43 atoms): 29 to 67 s each on 16 vCPUs (AMD EPYC)."]}